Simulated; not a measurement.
{"formula": "ZnO", "space_group": "P6_3mc", "property": "band gap under pressure", "method": {"name": "r²SCAN, from cells of slightly less and more volume with the shape and atoms relaxed, at 0 K", "program": "dft", "known_error": "In our tests of r²SCAN on nine mostly stiff crystals without moments, the gap's dE/d ln V was on average 1.0 eV from the measured one and its dE/dP 7 meV per GPa, though a soft crystal's error per GPa can be many times that."}, "notes": ["The remaining notes are on the crystal's structure and ground state.", "A crystal with this formula and space group has been made, but this one began from another, predicted structure, and needn't have the same arrangement of atoms.", "The gap of an oxide of Zn, Cd, In or tetravalent Sn in r²SCAN is often half the real one."], "structure": {"cell": {"a": 3.224, "c": 15.732}, "sites": [["Zn", "2a", 0, 0, 0], ["Zn", "2b", "1/3", "2/3", 0.1665], ["Zn", "2b", "1/3", "2/3", 0.8333], ["O", "2a", 0, 0, 0.1252], ["O", "2b", "1/3", "2/3", 0.292], ["O", "2b", "1/3", "2/3", 0.9588]], "relaxed_in": "r²SCAN", "starting_structure": "a calculated one from the Open Quantum Materials Database"}, "values": {"gap_slope_with_pressure_meV_per_GPa": 9.6, "gap_slope_with_log_volume_eV": -1.44, "least_direct_gap_slope_with_log_volume_eV": -1.44, "hydrostatic_bulk_modulus_GPa": 150}, "measured": ["Measured on ZnO (hexagonal, P63mc): bulk modulus 143 GPa (293 K, polycrystal average from single-crystal data).", "Measured on ZnO (zincite, P63mc): bulk modulus 141.1 GPa (adiabatic).", "Measured on ZnO (wurtzite, P63mc): bulk modulus 139.4 GPa.", "Measured on ZnO (wurtzite, P63mc): pressure slope of the gap 24.7 meV/GPa (6 K, A valence band).", "Measured on ZnO (wurtzite, P63mc): pressure slope of the gap 23.6 meV/GPa (powder, A-exciton ground state, micron-size particles, optical absorption)."], "ground_state": {"method": "r²SCAN", "program": "dft", "energy_above_hull_meV_per_atom": 6, "band_gap_eV": 1.16, "magnetic_order": "none"}, "notes_on_the_results": {"notes": ["With 2% less and more volume (steps of 0.02 in ln V), and the shape and atoms relaxed, the pressure changes by +3.14 and −2.87 GPa, which is a bulk modulus of 150 GPa. Each 1% of volume changes a by 0.34% and c by 0.33%.", "The r²SCAN gap changes by +29 meV when squeezed and by −29 meV when stretched, so dE/d ln V is −1.44 eV and dE/dP is 9.6 meV per GPa.", "The gap stays direct, so the least direct gap has nearly the same slope.", "The remaining notes are on the crystal's structure and ground state.", "The crystal lies 6 meV per atom above another structure of this formula, a measured one (COD 2300450) in space group P6_3mc too but with its atoms arranged differently."]}, "run_times": {"this_property": ["r²SCAN relaxation in a fixed cell, 5 runs (12 atoms, 432 k-points): from 7 s (1 step) to 12 s (4 steps) on 16 vCPUs (AMD EPYC), summing to 50 s.", "r²SCAN single point with band energies, 3 runs (12 atoms, 98 k-points, bands at 30 k-points): 9 to 11 s each on 4 vCPUs (AMD EPYC), summing to 29 s.", "Together these used 15 vCPU-minutes."]}}